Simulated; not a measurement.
{"formula": "Na2HfSi2O7", "space_group": "P-1", "property": "phonon spectrum", "method": {"name": "harmonic phonons by finite displacements in r²SCAN", "program": "The DFT code for the forces and phonopy 4.13 for the interpolation, with our own scripts for the force constants and sums", "known_error": "In our tests of r²SCAN on insulators without moments, the highest optical frequency at Γ, without any longitudinal shift, was typically 1.3% from the measured one (91 crystals) and the entropy at 298 K 1.2% (62), with nine in ten within about 6 and 4%, but one soft polar mode was 30% too low."}, "notes": ["The force constants are from frozen waves at 8 distinct wavevectors, on a superlattice that is at least 10 Å across.", "The LO–TO splitting is from Born charges and ε∞ found by perturbation theory with r²SCAN.", "The optical frequencies at Γ are without the shift of the longitudinal modes.", "The sums over the modes are given whether or not the crystal survives to each temperature, and leave out anharmonicity and thermal expansion.", "An instability between the calculated wavevectors could be missed, as could a weak one to a uniform strain.", "The Debye temperature is that of a Debye spectrum with the same mean frequency, and can lie far from the usual one, which rests on the sound waves.", "The dispersion's lines are in the reciprocal axes of the conventional cell, and run from Γ up to the wave that doubles the primitive cell. A point with * is interpolated, which is least sure for the lowest branches, and can make a real mode imaginary. At ζ = 0 the longitudinal modes have their shift for that direction.", "Wavevectors q are in the reciprocal axes of the conventional cell.", "The values leave out spin–orbit coupling.", "The remaining notes are on the crystal's structure and ground state.", "The gap in r²SCAN is typically 20 to 30% too narrow, by our tests."], "structure": {"cell": {"a": 5.43, "b": 6.558, "c": 8.839, "alpha": 70.98, "beta": 87.72, "gamma": 86.04}, "sites": [["Na", "2i", 0.2399, 0.3875, 0.1057], ["Na", "2i", 0.2604, 0.1539, 0.5072], ["Hf", "2i", 0.2783, 0.7925, 0.2725], ["Si", "2i", 0.1867, 0.5606, 0.6643], ["Si", "2i", 0.2737, 0.8516, 0.8549], ["O", "2i", 0.0363, 0.0092, 0.7863], ["O", "2i", 0.0978, 0.5062, 0.326], ["O", "2i", 0.2196, 0.6139, 0.8348], ["O", "2i", 0.2167, 0.7804, 0.5138], ["O", "2i", 0.3218, 0.7849, 0.0438], ["O", "2i", 0.3879, 0.3713, 0.6627], ["O", "2i", 0.4738, 0.0701, 0.2463]], "relaxed_in": "r²SCAN", "starting_structure": "a calculated one from the Materials Cloud three-dimensional crystals database, as copied in the data set Massive Atomic Diversity"}, "values": {"has_imaginary_modes": false, "highest_frequency_cm-1": 1147, "optical_frequencies_at_gamma_cm-1": [57, 87, 100, 108, 109, 114, 125, 130, 139, 150, 155, 164, 168, 168, 180, 184, 188, 193, 210, 216, 217, 220, 222, 230, 235, 248, 249, 256, 257, 284, 292, 293, 319, 328, 336, 346, 362, 370, 381, 414, 414, 417, 426, 457, 477, 496, 499, 542, 543, 554, 565, 589, 594, 690, 718, 855, 870, 904, 915, 933, 935, 936, 944, 982, 989, 994, 1001, 1033, 1100], "highest_longitudinal_frequency_at_gamma_cm-1": 1147, "frequencies_at_zone_boundary_cm-1": {"q = (1/2, 1/2, 0)": [41, 60, 70, 84, 100, 110, 119, 125, 125, 126, 131, 142, 155, 160, 168, 170, 176, 184, 187, 194, 198, 211, 218, 220, 223, 223, 239, 242, 256, 260, 270, 271, 276, 291, 297, 306, 318, 332, 354, 363, 373, 379, 393, 408, 432, 442, 459, 463, 488, 498, 538, 551, 570, 574, 596, 605, 699, 710, 854, 867, 908, 916, 938, 942, 953, 968, 985, 986, 998, 999, 1089, 1119], "q = (0, 0, 1/2)": [44, 58, 61, 63, 99, 101, 107, 109, 119, 129, 129, 146, 152, 159, 164, 166, 173, 178, 180, 189, 193, 199, 206, 211, 224, 224, 235, 237, 250, 254, 265, 270, 281, 289, 306, 317, 336, 338, 361, 372, 377, 379, 405, 414, 420, 422, 469, 482, 485, 519, 541, 545, 558, 562, 594, 596, 706, 711, 865, 866, 921, 922, 935, 938, 943, 960, 981, 992, 1008, 1012, 1060, 1134], "q = (0, 1/2, 1/2)": [54, 69, 83, 98, 101, 102, 114, 121, 124, 124, 136, 136, 145, 153, 164, 173, 177, 179, 182, 184, 189, 192, 203, 206, 206, 228, 228, 239, 247, 248, 250, 277, 301, 301, 307, 320, 340, 350, 356, 370, 373, 391, 398, 399, 422, 441, 463, 468, 478, 512, 536, 542, 563, 566, 597, 608, 703, 711, 873, 899, 911, 917, 925, 936, 947, 979, 984, 990, 1000, 1017, 1027, 1125], "q = (1/2, 1/2, 1/2)": [57, 78, 98, 101, 111, 111, 118, 120, 126, 130, 138, 144, 149, 161, 164, 168, 174, 187, 195, 199, 203, 204, 206, 212, 222, 225, 234, 247, 248, 257, 258, 270, 283, 292, 298, 304, 339, 348, 352, 356, 374, 381, 397, 400, 431, 434, 467, 471, 480, 482, 545, 549, 567, 577, 604, 604, 702, 706, 865, 865, 916, 919, 930, 934, 959, 960, 983, 983, 998, 1004, 1104, 1113], "q = (1/2, 0, 0)": [70, 82, 91, 99, 105, 111, 112, 118, 122, 129, 135, 147, 157, 164, 168, 171, 173, 174, 187, 193, 195, 201, 216, 217, 227, 230, 239, 244, 255, 262, 265, 275, 292, 294, 310, 317, 332, 336, 339, 339, 383, 384, 403, 411, 420, 429, 462, 462, 485, 496, 546, 546, 573, 578, 589, 599, 697, 711, 870, 870, 913, 920, 925, 936, 950, 952, 987, 992, 995, 999, 1112, 1131], "q = (1/2, 0, 1/2)": [76, 89, 95, 95, 106, 107, 121, 122, 123, 134, 138, 146, 147, 155, 162, 167, 173, 184, 186, 196, 199, 201, 209, 216, 220, 226, 236, 247, 252, 264, 264, 286, 292, 298, 306, 317, 332, 339, 342, 360, 368, 393, 403, 405, 424, 430, 449, 469, 480, 493, 539, 551, 571, 581, 590, 600, 704, 705, 872, 884, 897, 917, 925, 938, 942, 963, 984, 993, 997, 999, 1108, 1136], "q = (0, 1/2, 0)": [77, 79, 93, 93, 102, 104, 104, 107, 113, 123, 126, 141, 144, 163, 165, 165, 172, 174, 177, 184, 192, 199, 204, 210, 211, 218, 232, 236, 246, 248, 254, 264, 301, 307, 319, 330, 333, 334, 352, 356, 377, 387, 395, 406, 436, 446, 467, 472, 481, 506, 536, 542, 563, 566, 590, 604, 697, 714, 876, 880, 915, 915, 925, 939, 944, 962, 992, 993, 998, 1013, 1084, 1094]}, "dispersion_cm-1": {"(ζ, 0, 0)": {"ζ = 0": [0, 0, 0, 57, 87, 101, 109, 114, 122, 125, 130, 139, 152, 155, 164, 168, 169, 181, 184, 188, 193, 211, 216, 219, 220, 226, 230, 246, 249, 254, 257, 267, 292, 292, 316, 323, 336, 341, 346, 364, 370, 381, 414, 414, 426, 435, 463, 477, 498, 499, 542, 543, 556, 565, 589, 594, 690, 718, 855, 873, 915, 917, 933, 936, 944, 945, 989, 994, 998, 1033, 1094, 1121], "ζ = 1/4*": [41, 58, 81, 89, 101, 104, 111, 115, 117, 131, 136, 139, 151, 160, 162, 169, 177, 181, 185, 190, 198, 206, 210, 214, 223, 228, 235, 238, 251, 259, 262, 274, 282, 298, 318, 321, 326, 335, 338, 366, 376, 381, 408, 414, 421, 432, 461, 478, 482, 499, 543, 544, 568, 574, 589, 594, 693, 715, 861, 873, 913, 919, 921, 939, 948, 952, 988, 993, 997, 1015, 1102, 1127], "ζ = 1/2": [70, 82, 91, 99, 105, 111, 112, 118, 122, 129, 135, 147, 157, 164, 168, 171, 173, 174, 187, 193, 195, 201, 216, 217, 227, 230, 239, 244, 255, 262, 265, 275, 292, 294, 310, 317, 332, 336, 339, 339, 383, 384, 403, 411, 420, 429, 462, 462, 485, 496, 546, 546, 573, 578, 589, 599, 697, 711, 870, 870, 913, 920, 925, 936, 950, 952, 987, 992, 995, 999, 1112, 1131]}, "(0, ζ, 0)": {"ζ = 0": [0, 0, 0, 57, 87, 102, 109, 114, 115, 125, 130, 139, 151, 155, 165, 168, 170, 182, 184, 188, 194, 210, 216, 220, 221, 224, 230, 236, 249, 251, 256, 257, 292, 292, 318, 327, 336, 342, 346, 367, 370, 381, 414, 415, 425, 426, 471, 477, 498, 499, 542, 543, 562, 565, 592, 594, 696, 718, 855, 882, 915, 919, 933, 935, 944, 959, 989, 994, 995, 1033, 1073, 1100], "ζ = 1/4*": [46, 54, 69, 74, 95, 102, 111, 112, 112, 124, 129, 139, 147, 157, 159, 169, 173, 177, 180, 186, 200, 204, 210, 213, 219, 224, 232, 234, 243, 251, 255, 264, 294, 297, 321, 327, 334, 339, 350, 359, 377, 385, 398, 413, 432, 440, 465, 476, 489, 505, 540, 544, 563, 565, 589, 600, 696, 717, 864, 882, 912, 924, 925, 939, 944, 961, 989, 994, 996, 1023, 1079, 1098], "ζ = 1/2": [77, 79, 93, 93, 102, 104, 104, 107, 113, 123, 126, 141, 144, 163, 165, 165, 172, 174, 177, 184, 192, 199, 204, 210, 211, 218, 232, 236, 246, 248, 254, 264, 301, 307, 319, 330, 333, 334, 352, 356, 377, 387, 395, 406, 436, 446, 467, 472, 481, 506, 536, 542, 563, 566, 590, 604, 697, 714, 876, 880, 915, 915, 925, 939, 944, 962, 992, 993, 998, 1013, 1084, 1094]}, "(0, 0, ζ)": {"ζ = 0": [0, 0, 0, 57, 87, 101, 109, 109, 114, 125, 130, 139, 150, 155, 164, 168, 171, 180, 184, 188, 193, 212, 216, 219, 220, 227, 230, 236, 249, 255, 257, 281, 291, 292, 293, 320, 336, 346, 347, 370, 373, 381, 414, 415, 418, 426, 473, 477, 499, 511, 542, 544, 555, 565, 593, 594, 697, 718, 855, 873, 915, 933, 933, 936, 944, 960, 989, 990, 994, 1033, 1047, 1135], "ζ = 1/4*": [27, 33, 55, 63, 86, 101, 105, 112, 118, 124, 133, 140, 152, 155, 162, 165, 176, 180, 184, 188, 194, 202, 209, 215, 221, 226, 233, 240, 250, 254, 260, 276, 284, 292, 298, 322, 335, 343, 351, 372, 376, 380, 410, 416, 418, 424, 470, 482, 489, 516, 542, 544, 556, 563, 593, 595, 701, 716, 858, 871, 917, 928, 934, 938, 943, 960, 983, 993, 999, 1023, 1055, 1134], "ζ = 1/2": [44, 58, 61, 63, 99, 101, 107, 109, 119, 129, 129, 146, 152, 159, 164, 166, 173, 178, 180, 189, 193, 199, 206, 211, 224, 224, 235, 237, 250, 254, 265, 270, 281, 289, 306, 317, 336, 338, 361, 372, 377, 379, 405, 414, 420, 422, 469, 482, 485, 519, 541, 545, 558, 562, 594, 596, 706, 711, 865, 866, 921, 922, 935, 938, 943, 960, 981, 992, 1008, 1012, 1060, 1134]}}, "density_of_states": {"bin_width_cm-1": 100, "percent_of_modes": [6, 24, 18, 12, 9, 8, 2, 2, 3, 12, 3, 2]}, "mean_frequency_cm-1": 427, "mean_frequency_by_element_cm-1": {"Na": 169, "Hf": 163, "Si": 599, "O": 489}, "debye_temperature_of_the_mean_frequency_K": 818, "widest_gap_cm-1": 136, "branch_groups": [{"branches": 54, "range_cm-1": [0, 581], "kinetic_energy_percent": {"O": 55, "Na": 22, "Si": 12, "Hf": 11}}, {"branches": 2, "range_cm-1": [587, 609], "kinetic_energy_percent": {"O": 66, "Si": 32}}, {"branches": 2, "range_cm-1": [690, 718], "kinetic_energy_percent": {"O": 54, "Si": 46}}, {"branches": 14, "range_cm-1": [854, 1147], "kinetic_energy_percent": {"O": 71, "Si": 29}}], "zero_point_energy_meV_per_atom": 79.3, "vibrational_free_energy_meV_per_atom": {"50 K": 79, "100 K": 78, "200 K": 69, "298 K": 53, "600 K": -29, "1000 K": -192}, "vibrational_entropy_J_per_K_mol_atoms": {"50 K": 1.2, "100 K": 4.8, "200 K": 12.4, "298 K": 18.7, "600 K": 32.8, "1000 K": 44.6}, "isochoric_heat_capacity_J_per_K_mol_atoms": {"50 K": 2.9, "100 K": 7.8, "200 K": 14.1, "298 K": 17.6, "600 K": 22.2, "1000 K": 23.8}, "isochoric_specific_heat_at_298_K_J_per_g_K": 0.538, "mean_on_site_force_constant_N_per_m": {"Na": 44, "Hf": 411, "Si": 748, "O": 310}, "rms_displacement_along_one_axis_at_298_K_Å": {"Na": 0.129, "Hf": 0.064, "Si": 0.066, "O": 0.094}, "rms_displacement_along_one_axis_at_0_K_Å": {"Na": 0.07, "Hf": 0.028, "Si": 0.04, "O": 0.058}, "rms_displacement_by_axis_at_298_K_Å": {"Na": {"a": 0.138, "b": 0.132, "c": 0.127}, "Hf": {"a": 0.062, "b": 0.065, "c": 0.065}, "Si": {"a": 0.065, "b": 0.067, "c": 0.068}, "O": {"a": 0.097, "b": 0.092, "c": 0.094}}}, "ground_state": {"method": "r²SCAN", "program": "dft", "energy_above_hull_meV_per_atom": 0, "magnetic_order": "none"}, "notes_on_the_results": {"notes": ["The zone's boundary is listed only where a wave doubles the cell. The softest mode there has 44% of its kinetic energy on O, 37% on Hf and 15% on Na."]}, "run_times": {"this_property": ["r²SCAN single point, 334 runs: from 10 s (24 atoms, 64 k-points) to 37 s (48 atoms, 32 k-points) on 16 vCPUs (AMD EPYC), summing to 2.1 h.", "r²SCAN DFPT permittivity and Born charges with their ground state (24 atoms, 45 k-points, further k-points of its own for the field's response): 23 s on 16 vCPUs (AMD EPYC).", "phonopy, phonon spectrum and thermal properties from given force constants (24 atoms): 13 s on 4 vCPUs (AMD EPYC).", "phonopy, phonon density of states from given force constants (24 atoms): 6 s on 4 vCPUs (AMD EPYC).", "phonopy, phonon dispersion from given force constants (24 atoms): 2 s on 4 vCPUs (AMD EPYC).", "Together these used 34 vCPU-hours."]}}